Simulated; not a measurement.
{"formula": "KCaAsO4", "space_group": "Cmcm", "property": "refractive index and optical absorption", "method": {"name": "r²SCAN by independent particles, moved to HSE06's gap, without excitons, local fields, phonons or spin–orbit coupling", "program": "dft", "known_error": "In our tests on 54 crystals with direct gaps over 1.2 eV, it missed the refractive index measured below the gap by 3% on average, while Abbe numbers were about a quarter too high, and absorption near the edge was often only half the measured."}, "notes": ["The remaining notes are on the crystal's structure and ground state.", "The gap in r²SCAN is typically 20 to 30% too narrow, by our tests."], "caution": "The crystal's structure or ground state is in some doubt; see the notes after the results.", "structure": {"cell": {"a": 5.773, "b": 9.569, "c": 7.594}, "sites": [["K", "4c", 0, 0.3158, 0.25], ["Ca", "4a", 0, 0, 0], ["As", "4c", 0, 0.6638, 0.25], ["O", "8f", 0, 0.2313, 0.5734], ["O", "8g", 0.24, 0.5583, 0.25]], "relaxed_in": "r²SCAN", "starting_structure": "a calculated one from the Open Quantum Materials Database"}, "values": {"refractive_index_at_long_wavelengths": 1.67, "electronic_permittivity": 2.78, "refractive_index_at_589_nm": 1.68, "refractive_index_at_589_nm_by_polarisation": {"along a": 1.67, "along b": 1.71, "along c": 1.68}, "birefringence_at_long_wavelengths": 0.033, "birefringence_at_589_nm": 0.034, "abbe_number": 56, "onset_of_direct_absorption_at_1_per_μm_eV": 6.31, "onset_above_band_gap_eV": 0.55, "onset_of_direct_absorption_at_10_per_μm_eV": 6.89, "direct_absorption_at_589_nm_per_μm": 0, "efficiency_of_an_ideal_solar_cell_0.5_μm_thick_by_direct_absorption_percent": 0.0}, "ground_state": {"method": "r²SCAN", "program": "dft", "energy_above_hull_meV_per_atom": 8, "magnetic_order": "none"}, "notes_on_the_results": {"notes": ["Every transition is moved up by 1.16 eV, which makes the least direct gap 5.76 eV, as in HSE06. That is also its band gap.", "The transition across r²SCAN's least direct gap, at Γ, is forbidden or nearly so: its Kane energy 2|p|²/m is under 0.01 eV. The first transition at that point whose mean Kane energy is 1 eV or more lies 0.63 eV higher.", "Direct absorption that is under 1 per μm, but can still matter in a thick piece, begins at the least direct gap of 5.76 eV.", "Some polarisation reaches 1 per μm at 6.03 eV, and at 6.65 eV all of them do, a spread of 0.61 eV. By axis, it is first reached at 6.03 eV along a, 6.65 eV along b and 6.18 eV along c.", "Up to 13 eV, the mean ε₂, smoothed by 0.1 eV, has peaks of 3.2 at 9.0 eV, 3.1 at 10.2 eV and 3.4 at 11.8 eV.", "The onsets share the error of HSE06's gap. In our tests on crystals other than halides to which it gave 4 to 6 eV, HSE06 missed 14 measured band gaps by 0.4 eV on average, nearly always too narrow, and 28 edges of absorption by as much, either way.", "The remaining notes are on the crystal's structure and ground state.", "The crystal lies 8 meV per atom above another structure of this formula, one built by analogy with a form of NaCaAsO₄, in space group Pnma."]}, "run_times": {"this_property": ["HSE06 single point with band energies (14 atoms, 36 k-points, bands at 4 k-points): 13 s on 16 vCPUs (Intel Xeon).", "r²SCAN single point with independent-particle optics (14 atoms, 96 k-points, 48-point k-mesh for the optics, 113 bands, k·p interpolation between the k-points): 70 s on 4 vCPUs (Intel Xeon).", "r²SCAN single point with independent-particle optics (14 atoms, 96 k-points, 1 k-point for the optics, 38 empty bands): 24 s on 4 vCPUs (Intel Xeon).", "Together these used 9.7 vCPU-minutes."]}}